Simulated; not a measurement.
{"formula": "La6NiIr2Pt", "space_group": "R3", "property": "optical response and colour of a metal", "method": {"name": "r²SCAN", "program": "dft", "known_error": "In our tests on 21 metals, its reflectance near 633 nm missed the measured one by 4 percentage points in the median, but by 19 to 28 in copper, TiN and AuAl₂, and in an earlier test by 38 in VN."}, "notes": ["The spectrum is that of independent particles, without local fields or spin–orbit coupling. The free electrons' damping isn't calculated, but taken as 0.1 eV. The transitions between bands are smeared by 0.1 eV, and their lifetimes, which would smooth peaks and dips, are left out.", "A reflectance is a flat surface's at normal incidence, and the colour is that of its mirror reflection in daylight. They and ε are means over polarisations. The film is free-standing and has that mean ε, and the sunlight is AM1.5G. The sphere is far smaller than the wavelength, and a value for a range is a mean over photon energy. The dip is the lowest clear local minimum from 390 to 750 nm, and its place is only rough.", "r²SCAN misplaces the f levels of La, so the transitions from or to them are unreliable.", "The lowest plasmon is taken as the first energy at which ε₁ rises through zero with an ε₂ under 2, or under 5 if that zero is sharp. The strongest peak of energy loss can lie far higher. Over 8 eV ε₁ often grazes zero, so the plasmon can be many eV wide, and another zero could have counted. Its energy hasn't been tested against measurement."], "structure": {"cell": {"a": 7.211, "c": 19.947}, "sites": [["La", "9b", 0.0007, 0.3423, 0], ["La", "9b", 0.0089, 0.6702, 0.5011], ["Ni", "3a", 0, 0, 0.5762], ["Ir", "3a", 0, 0, 0.4204], ["Ir", "3a", 0, 0, 0.9219], ["Pt", "3a", 0, 0, 0.0816]], "relaxed_in": "r²SCAN", "starting_structure": "a calculated one from the Alexandria database"}, "values": {"unscreened_plasma_energy_of_free_electrons_eV": 2.33, "polarisation_of_plasmon_and_onset": "none, as they are those of the mean ε", "lowest_plasmon_eV": 11.03, "interband_onset_eV": null, "reflectance_percent": {"450 nm": 45, "550 nm": 44, "633 nm": 46, "650 nm": 47}, "permittivity_at_633_nm": {"ε1": 1.1, "ε2": 14}, "dip_in_reflectance": {"wavelength_nm": 540, "reflectance_percent": 44}, "interband_ε2": {"0.5 eV": 53, "0.75 eV": 46, "1 eV": 37, "1.25 eV": 27, "1.5 eV": 21, "2 eV": 14, "3 eV": 14, "5 eV": 7.5}, "colour_CIELAB": {"L*": 73, "a*": 1, "b*": -1, "C*": 1}, "sunlight_absorbed_by_an_opaque_piece_percent": 46, "daylight_through_a_10_nm_film_percent": 31, "width_of_hyperbolic_range_eV": 0.0, "absorption_of_a_small_sphere_in_water_um2_per_um3": {"400 to 700 nm": 16, "700 to 1350 nm": 6.3}, "mean_interband_ε2_from_800_to_2500_nm": 35}, "ground_state": {"method": "r²SCAN", "program": "dft", "energy_above_hull_meV_per_atom": 55, "magnetic_order": "none"}, "notes_on_the_results": {"notes": ["The free electrons' plasma energy is 2.33 eV (2.3 across c and 2.4 along c). The mean ε₁ first rises through zero at 0.56 eV, but with an ε₂ of 50 that is too damped to count as a plasmon. The lowest zero that is sharp, or has little loss, is the plasmon at 11.03 eV.", "The mean ε₂ of the transitions between bands is already over 1 at 0.3 eV, the lowest energy that is looked at, so no onset is given. A clear window, in which it stays under 1 just above the plasmon, is looked for only where the plasmon lies under 5 eV.", "At 633 nm, by axis, ε is 1.7 + 13i across c and −0.21 + 17i along c. Depending on the polarisation, it reflects 44% across c and 51% along c, a contrast of 7 points.", "The absorption of a small sphere of it in water has no strong, clear peak between 0.5 and 5 eV, but rises to 72 μm² per μm³ by 5 eV. The sphere's plasmon needs ε₁ near −3.5 and a small ε₂.", "From 2.44 eV to 3.97 eV, ε₁ is negative for one polarisation and positive for another, and that is the widest of several such stretches. But to count as hyperbolic it has to be larger in size than ε₂ in both, and no such range is 0.05 eV wide. Within that stretch it comes nearest at 3.01 eV, where ε is 2.2 + 13i across c and −2.5 + 15i along c."]}, "run_times": {"this_property": ["r²SCAN single point with independent-particle optics (10 atoms, 6×6×6 k-mesh, 243 bands, k·p interpolation between the k-points): 5.6 min on 4 vCPUs (AMD EPYC)."]}}